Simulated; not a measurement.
{"property": "binding energies and charge levels of a defect pair", "host": "In₀.₅Ga₀.₅As, with In and Ga in alternate (001) planes (the real alloy is mostly random)", "formula": "InGaAs2", "space_group": "P-4m2", "defect": "Si on a site of In next to Si on a site of In", "symbol": "Si_In–Si_In", "method": "The defects' values and the gaps are calculated by DFT, and not measured. The main ones are the hybrid HSE06's, with r²SCAN's beside them where those were obtained. The program is the DFT code, a plane-wave PAW code, at 420 eV, with one mean-value k-point in each supercell. In every functional the cell is held at r²SCAN's lattice, and the host's sites and the distances between them are r²SCAN's. At each charge r²SCAN relaxed many starts in the small cell (sites, bonds made or broken, spins and random moves), and the best of those in the main cell. HSE06 then relaxed the best few at the charges that might be stable, with further starts where a carrier might settle on one atom. In the main cell the lowest states' energies add r²SCAN's change from that k-point to a 2×2×2 mesh. Charged cells have Kumagai and Oba's correction (Phys. Rev. B 89, 195205), by our own code, with the static permittivity. Band edges are the perfect crystal's in the same functional, a hybrid's from a coarse mesh plus r²SCAN's change to a fine one, and they aren't shifted to the measured gap. As a check of the size, r²SCAN's lowest structures were relaxed again in the large cell. There is no spin–orbit coupling, dispersion term or vibrational energy. Each run's spin is collinear and fixed. Open shells with no net spin were tried only on dangling bonds in a covalent crystal, or where some moments had turned over by themselves. Holes on separate anions were mostly tried only with parallel spins, so their net spin is undecided.", "known_error": "Against 60 measured levels of pairs, most of them in Si and none a deep one in an oxide, this method's HSE06 missed by 0.09 eV on average and by at most 0.42, so close levels or spins may be in the wrong order, and 14 of the 60 came out metastable or at or beyond a band's edge. Against 18 measured binding energies HSE06 missed by 0.21 eV on average and by at most 0.74, nearly always binding too strongly. Other functionals' values weren't checked against measurements. Levels in wide-gap oxides and nitrides are probably less sure, since they move with the share of exact exchange. The large cell moved about 95% of r²SCAN's levels and bindings by 0.09 eV or less, though it tends to move a layered host's further. Searching 61 defects again, with three times the random moves, found a lower state in HSE06 for 5 of them, by 0.2 to 0.5 eV, and at 7 of 183 stable charges.", "definitions": "The two parts are nearest neighbours of their kinds of site, and an interstitial lies beside its partner or on an atom beside it. A binding energy is the separate parts' energy less the pair's, so it's positive where they attract. At a fixed charge the parts share it in the cheapest way that their counted states allow, which may leave a hole (h⁺) or an electron (e⁻) to the crystal. At a given Fermi level each has its own stable charge, and electrons come and go at that level. A neutral defect is the lowest of its neutral state and its charged ones with their carriers given to the crystal, at the band's edge or self-trapped. Each charge has the lowest sites, shape and spin that were found for it, so a level may join states on unlike sites. Levels are thermodynamic. Stable charges, structures and unlabelled values are HSE06's. A level at or just beyond an edge is of a localised state, and may lie inside the real gap, above all where HSE06's is too narrow. Another functional's values are for the same charges, from its own valence band, and may lie outside its own gap. They're left out where no such state was obtained in it, or its lowest isn't counted. A state isn't counted if a carrier has over 30% of its weight spread on the far half of the atoms, so shallow, hydrogen-like levels are missing, and such a donor or acceptor shows as charged across the gap. Nor is one in which the host breaks down at an extreme charge, by joining its anions with more holes than the parts bring or by further atoms leaving their sites, though most that have a milder charge's shape do count, as do most pairs with v_O at +2. Such states weren't searched in full. A state's energy is its cell's less the perfect cell's, with its electrons exchanged at the valence band's top and no reservoir for its atoms. Its nearest atoms are in Å from its middle. An atom's moment is the spin in its share of the cell, which can be a neighbour's dangling bond's. A small v is a vacancy.", "notes_with_values_in_HSE06_unless_they_name_another_method": [], "band_gap_eV": {"HSE06": 0.63, "r2SCAN": 0.29}, "binding_energies": {"at_fixed_charge": [{"reaction": "Si_In(+1) + Si_In(+1) → Si_In–Si_In(+2)", "binding_eV": {"HSE06": -0.3, "r2SCAN": -0.29, "r2SCAN_in_the_large_cell": -0.29}}], "by_fermi_level_in_HSE06": [{"fermi_level": "the valence band's top", "reaction": "Si_In(+1) + Si_In(+1) → Si_In–Si_In(+2)", "binding_eV": {"HSE06": -0.3}}, {"fermi_level": "mid-gap", "reaction": "Si_In(+1) + Si_In(+1) → Si_In–Si_In(+2)", "binding_eV": {"HSE06": -0.3}}, {"fermi_level": "the conduction band's bottom", "reaction": "Si_In(+1) + Si_In(+1) → Si_In–Si_In(+2)", "binding_eV": {"HSE06": -0.3}}], "between_neutral_defects_in_HSE06": {"binding_eV": {"HSE06": -0.3}, "with_their_carriers_in_the_crystal": ["Si_In–Si_In(+2)", "Si_In(+1)"]}, "further_apart_in_r2SCAN": {"charge": 2, "about": "Some pairings beyond nearest neighbours, on the nearest pair's kinds of site, each relaxed once at its spin, with no search. A negative energy means that it's bound more strongly.", "pairings": [{"sites_apart_Å": 5.87, "energy_above_the_nearest_pair_eV": {"r2SCAN": -0.14}}, {"sites_apart_Å": 5.92, "energy_above_the_nearest_pair_eV": {"r2SCAN": -0.1}}]}}, "stable_charges_in_HSE06": [2], "charge_transition_levels": [], "parts_alone": {"Si_In": {"stable_charges_in_HSE06": [1], "charge_transition_levels": []}}, "states": [{"method": "HSE06, with r²SCAN's change to the finer mesh in its energy", "charge": 2, "stable_for_fermi_levels_eV": [0.0, 0.63], "net_spin_μB": 0, "structure": "One Si lies on a 4-fold site of In, with 4 As at 2.40 to 2.46 Å. One Si lies on a 4-fold site of In, with 4 As at 2.40 to 2.46 Å. Those two atoms are 4.06 Å apart.", "energy_eV": {"HSE06": 9931.393}, "of_which_Kumagai_Oba_correction_eV": 0.215, "nearest_atoms": ["Si -2.03 0.00 0.00", "Si 2.03 0.00 0.00", "As -2.08 -1.93 1.42", "As 2.08 -1.93 1.42", "As -2.08 1.93 1.42", "As 2.08 1.93 1.42", "As 3.93 0.00 -1.49", "As -3.93 0.00 -1.49", "As 0.00 0.00 -1.39"]}], "search": {"charges_tried": [0, 1, 2, 3, 4], "r2SCAN_relaxations_in_the_small_cell": 219, "r2SCAN_relaxations_in_the_main_cell": 10, "HSE06_relaxations": 1}, "host_crystal": {"lattice": "relaxed in r²SCAN", "primitive_cell_Å": ["4.1527 0.0000 0.0000", "0.0000 4.1527 0.0000", "0.0000 0.0000 5.9236"], "atoms_Å": ["In 0.0000 0.0000 0.0000", "Ga 2.0764 2.0764 2.9618", "As 0.0000 2.0764 1.5987", "As 2.0764 0.0000 4.3249"], "static_permittivity_in_r2SCAN_xx_yy_zz": [13.7, 13.7, 13.3], "supercells": {"small": {"atoms": 64, "nearest_image_Å": 11.7}, "main": {"atoms": 216, "nearest_image_Å": 17.6, "matrix": [[3, -3, 0], [3, 3, 0], [0, 0, 3]], "k_point": [0.23, -0.23, -0.25]}, "large": {"atoms": 408, "nearest_image_Å": 24.2}}}, "run_times": ["search of many r²SCAN relaxations, four at a time, in the small cell, 7 runs (64 atoms): 1,379 to 2,339 s each on 16 vCPUs (AMD EPYC).", "r²SCAN relaxation, in the main cell, 13 runs: 7 to 13 s each on one H100.", "HSE06 band edges, in the primitive cell (4 atoms): 13 s on 32 vCPUs (AMD EPYC).", "r²SCAN band edges, in the primitive cell, 2 runs (4 atoms): 5 to 14 s each on 32 vCPUs (AMD EPYC).", "HSE06 relaxation, in the main cell, 2 runs: 20 to 22 s each on one H100.", "r²SCAN single point, in the main cell on 2×2×2 k-points, 8 runs: 11 to 13 s each on one H100.", "r²SCAN single point, in the main cell: 6 s on one H100.", "r²SCAN relaxation, in the large cell, 2 runs: 15 to 18 s each on one H100."]}